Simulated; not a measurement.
{"formula": "CoAsS", "space_group": "Pca2_1", "property": "Pockels effect", "method": {"name": "r²SCAN perturbation theory for χ⁽²⁾, the Raman tensors, the Born charges and the vibrations at Γ, in a clamped cell at 0 K and at low optical frequency", "program": "The DFT code, with our own scripts for combining those by Veithen, Gonze and Ghosez's formula", "known_error": "In our tests on three crystals whose gaps in r²SCAN are under 1.5 eV, CdSe's r was 0.9 times the measured one, GaAs's 1.4 times, and CuCl's had the wrong sign."}, "notes": ["r is in Voigt's notation, with x, y and z along a, b and c. Symmetry gives the entries that aren't listed, and all change sign in the inverted crystal.", "Each largest value is over all polarisations of the light and directions of the field. The field's sense, which isn't given, is the one that makes r positive, and its parts' signs follow that.", "A field E changes the refractive index n by −n³rE/2.", "The remaining notes are on the crystal's structure and ground state.", "A real form can lie above another if it is made at high pressure or temperature. DFT can also misrank two forms, as r²SCAN puts rutile above anatase, and hcp Co above bcc.", "The gap in r²SCAN is typically 20 to 30% too narrow, by our tests."], "caution": "The crystal's structure or ground state is in some doubt; see the notes after the results.", "values": {"largest_r_pm_per_V": 1.09, "largest_n3r_pm_per_V": 87.4, "largest_n3r_over_the_permittivity_along_the_field_pm_per_V": 3.8, "of_the_largest_r": {"light_polarised": "along c", "field": "along c", "electrons_part_pm_per_V": 0.65, "ions_part_pm_per_V": 0.44, "clamped_permittivity_along_the_field": 23.0, "vibrations_that_give_most": [{"frequency_cm-1": 259, "part_pm_per_V": 0.32, "kinetic_energy": "62% on Co, 24% on As and 14% on S"}, {"frequency_cm-1": 247, "part_pm_per_V": 0.13, "kinetic_energy": "45% on As, 33% on S and 22% on Co"}, {"frequency_cm-1": 162, "part_pm_per_V": -0.1, "kinetic_energy": "67% on As and 24% on Co"}]}, "r_pm_per_V": {"r33": 1.09, "r23": 0.21, "r42": 0.19, "r13": 0.03, "r51": 0.0}, "electrons_parts_pm_per_V": {"r33": 0.65, "r23": 0.23, "r42": 0.23, "r13": 0.01, "r51": 0.01}, "ions_parts_pm_per_V": {"r33": 0.44, "r23": -0.02, "r42": -0.04, "r13": 0.02, "r51": 0.0}, "refractive_indices_for_light_polarised": {"along a": 4.312, "along b": 4.291, "along c": 4.314}}, "structure": {"cell": {"a": 5.561, "b": 5.567, "c": 5.556}, "sites": [["Co", "4a", 0.0051, 0.2408, 0], ["As", "4a", 0.1198, 0.6305, 0.1178], ["S", "4a", 0.1175, 0.1307, 0.3808]], "relaxed_in": "r²SCAN", "starting_structure": "a measured one from the Crystallography Open Database"}, "ground_state": {"method": "r²SCAN", "program": "dft", "energy_above_hull_meV_per_atom": 6, "magnetic_order": "none"}, "notes_on_the_results": {"notes": ["The electrons' response keeps r²SCAN's own gap, which is about 1.3 eV on its k-mesh, though a mesh can miss the band edges. The cell is clamped, as above its acoustic resonances, so the part that a piezoelectric strain adds is left out.", "The product n³r is largest for about the same light and field as r.", "The ratio of n³r to the clamped permittivity along the field is largest for about the same light and field as r.", "The remaining notes are on the crystal's structure and ground state.", "The crystal lies 6 meV per atom above another structure of this formula, one from the Materials Project in space group Pmn2_1."]}, "run_times": {"this_property": ["r²SCAN DFPT Raman tensors and χ⁽²⁾ with their ground state (12 atoms, 4×4×4 k-mesh, 7×7×7 k-mesh for the density and further k-points of its own for the field's response): 2.5 min on 16 vCPUs (AMD EPYC).", "r²SCAN DFPT Γ-point phonons, permittivity and Born charges with their ground state (12 atoms, 128 k-points, further k-points of its own for the field's response): 56 s on 16 vCPUs (AMD EPYC).", "Together these used 54 vCPU-minutes."]}}